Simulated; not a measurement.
{"series": "Knocking Si, kicked with any ligands of its own, off amorphous SiO₂, along the normal", "what_changes": "the face and its ending, and with them the slab", "about": "These values are gathered from the members' own records, and the series may have further members that aren't given here. A pair of members is compared in the methods that have both. The methods disagree on it if two put it in opposite orders, each by more than any stated margin, and it's otherwise too close to tell if one is within that margin. Signs are counted likewise. A percentage is null where the mean size is within the margin. Agreement between methods doesn't show that they're right.", "quantities": [{"quantity": "the least kick that takes it off, in eV", "methods_and_checks": ["Molecular dynamics in r²SCAN in VASP, on few k-points, with each threshold found to within 3%. Where surfaces are compared, each has one site, chosen for its few bonds to the host, and beside a foreign atom if any is. It needn't be the easiest site. A group's atoms all get the same velocity, and the threshold for a recoil of just one of them could be quite different. A sample was searched again in other functionals. Three thresholds in r²SCAN were checked against electron-beam damage. A threshold's largest part is the energy to free an atom, which was checked by 24 elements' cohesive energies, without zero-point or spin–orbit terms. In r²SCAN those are a mean of 0.36 eV (6%) off, and the differences between elements 0.51 eV (25%), of which 94% have the right sign. The three thresholds meet the marks that were set beforehand, and those differences miss theirs, of 20%. Neither check has a surface of this sort, so it's unchecked."], "members": [{"member": "a rearranged form of amorphous SiO₂ with F: SiF from atom 80, with 3 bonds to O", "note": "SiFO leaves.", "r²SCAN": 22.5}, {"member": "a rearranged form of amorphous SiO₂ with OH: Si(OH) from atom 64, with 3 bonds to O", "note": "After a weaker kick it comes back while moving fast sideways, and might then bounce off.", "r²SCAN": 25.0}, {"member": "amorphous SiO₂ with 1.4 free OH per nm²: Si(OH) from atom 78, with 3 bonds to O", "note": "SiO₂(OH) leaves.", "r²SCAN": 19.4}, {"member": "amorphous SiO₂ with 2.1 OSiMe₃ and 2.1 OH per nm²: Si(CH₃)₃ from atom 96, with 1 bond to O", "r²SCAN": 11.4}, {"member": "amorphous SiO₂ with 4.1 Si–CH₃ per nm²: Si(CH₃)₂ from atom 71, with 2 bonds to O", "note": "SiO(CH₃)₂ leaves.", "r²SCAN": 15.4}]}, {"quantity": "the frozen removal energy, in eV", "methods_and_checks": ["In VASP, on few k-points. The energy to take the kicked atoms far away with every atom frozen, theirs and the slab's, as single points on the r²SCAN structure. The slab and the free atoms are each neutral, and each the lowest that a few starting spins led to. The other methods start from r²SCAN's electronic states, and only rVV10 has long-range dispersion. Nothing relaxes, so it's more than a desorption energy. It can't be measured."], "members": [{"member": "a rearranged form of amorphous SiO₂ with F: SiF from atom 80, with 3 bonds to O", "r²SCAN": 16.31, "r²SCAN+rVV10": 16.44, "PBEsol": 16.34, "RPBE": 14.89, "HSE06": 16.18}, {"member": "a rearranged form of amorphous SiO₂ with OH: Si(OH) from atom 64, with 3 bonds to O", "r²SCAN": 15.64, "r²SCAN+rVV10": 15.79, "PBEsol": 15.79, "RPBE": 14.26, "HSE06": 15.56}, {"member": "amorphous SiO₂ with 1.4 free OH per nm²: Si(OH) from atom 78, with 3 bonds to O", "r²SCAN": 15.08, "r²SCAN+rVV10": 15.24, "PBEsol": 15.35, "RPBE": 13.76, "HSE06": 14.97}, {"member": "amorphous SiO₂ with 2.1 OSiMe₃ and 2.1 OH per nm²: Si(CH₃)₃ from atom 96, with 1 bond to O", "r²SCAN": 6.07, "r²SCAN+rVV10": 6.39, "PBEsol": 6.15, "RPBE": 5.29, "HSE06": 5.91}, {"member": "amorphous SiO₂ with 4.1 Si–CH₃ per nm²: Si(CH₃)₂ from atom 71, with 2 bonds to O", "r²SCAN": 11.09, "r²SCAN+rVV10": 11.48, "PBEsol": 11.23, "RPBE": 9.42, "HSE06": 10.67}], "agreement": {"margin": 0.1, "all methods": {"on_each_member's_sign": {"agree": 5, "disagree": 0}, "on_each_pair's_order": {"agree": 10, "disagree": 0}}, "r²SCAN+rVV10 against r²SCAN": {"on_each_member's_sign": {"agree": 5, "disagree": 0}, "on_each_pair's_order": {"agree": 10, "disagree": 0}, "mean_difference": 0.23, "mean_absolute_difference_as_percent_of_the_mean_size": 1.8, "mean_absolute_difference_in_changes_between_members_as_percent_of_their_mean_size": 2.8}, "PBEsol against r²SCAN": {"on_each_member's_sign": {"agree": 5, "disagree": 0}, "on_each_pair's_order": {"agree": 10, "disagree": 0}, "mean_difference": 0.134, "mean_absolute_difference_as_percent_of_the_mean_size": 1.0, "mean_absolute_difference_in_changes_between_members_as_percent_of_their_mean_size": 2.2}, "RPBE against r²SCAN": {"on_each_member's_sign": {"agree": 5, "disagree": 0}, "on_each_pair's_order": {"agree": 10, "disagree": 0}, "mean_difference": -1.31, "mean_absolute_difference_as_percent_of_the_mean_size": 10.2, "mean_absolute_difference_in_changes_between_members_as_percent_of_their_mean_size": 7.5}, "HSE06 against r²SCAN": {"on_each_member's_sign": {"agree": 5, "disagree": 0}, "on_each_pair's_order": {"agree": 10, "disagree": 0}, "mean_difference": -0.18, "mean_absolute_difference_as_percent_of_the_mean_size": 1.4, "mean_absolute_difference_in_changes_between_members_as_percent_of_their_mean_size": 2.9}}}]}